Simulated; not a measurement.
{"material": "amorphous Al₇₅Y₁₃.₃Ni₁₁.₇", "nominal_atomic_percent": {"Al": 75.0, "Ni": 11.7, "Y": 13.3}, "how_its_cells_were_made": "The learned potential PET-MAD-S 1.6 cooled 6 melts of about 99 atoms (starting temperature 1700 to 2100 K) at 19 to 23 K/ps, with its pressure corrected to DFT's, to 45% of their starting temperature, and then to 300 K in a few ps. VASP, in r²SCAN at one k-point, without spin, then relaxed each glass's atoms and volume at 0 K. So fast a quench leaves more disorder than a real glass has, and the composition may really crystallise or unmix.", "cells": 6, "density": {"method": "The volume that VASP's r²SCAN gave after the learned potential's quench.", "known_error": "Against 31 measured amorphous metals it was 3% high on average, and its root-mean-square error in a change was 9%.", "g_per_cm3": 3.69}, "resistivity": {"method": "Calculated by the Kubo–Greenwood formula, in r²SCAN without spin, by our plane-wave PAW DFT code, at 500 eV on a shifted 3×3×3 mesh. The formula's delta function is broadened to a half-width of 0.1 eV at 1/e of its height. The cells' conductivities are averaged over the axes and then over the cells. The structure is VASP's relaxed one, with no thermal motion, so the temperature enters only by the Fermi function. Spin–orbit coupling, localisation beyond the cell, and a real sample's impurities, voids and surfaces are left out.", "known_error": "It narrowly missed our bar on 93 measured amorphous metals with under 40% of Mn, Fe and Co. It was about 10% low on average, and the root-mean-square error of the logarithm was 26% (32% among films), against 53% for one constant. By a split made afterwards, the 71 that are based on transition metals give 21% against 28%, with 83% of clearly different pairs in the right order, where our bar is 85%. All ten that measure over 300 µΩ cm came out at 0.4 to 0.7 of that. Only one of the 93 held nitrogen, and none was a boride or phosphide of an early transition metal.", "numerical_tests": "In tests on other cells, a 4×4×4 mesh moved seven resistivities by −2 to +7%. In PBEsol, 200 atoms moved three glasses' by about 1%, and raised a better conductor's by 19%. Our own sum on VASP's matrix elements agreed within 3% in three cells, in r²SCAN and PBEsol.", "cautions": ["Some of these results are doubtful; see the notes after them."], "at_300_k_microohm_cm": 115.0, "its_standard_error_over_the_cells": 4.0, "by_cell_microohm_cm": {"1": 108.0, "2": 112.0, "3": 129.0, "4": 120.0, "5": 118.0, "6": 104.0}, "at_other_broadenings_microohm_cm": {"0.05 eV": 120.0, "0.2 eV": 115.0, "0.4 eV": 113.0}, "notes_on_the_results": {"cautions": ["In cell 5, the program found no broadening at which the conductivity is level at 300 K.", "Among the checked alloys that were calculated at 100 to 200 µΩ cm, one constant did as well as this method (22%), so a small difference from another such alloy may not be real."]}}, "thermal_conductivity": {"method": "The electrons' part is from the same Kubo–Greenwood sums, in r²SCAN without spin, by our plane-wave PAW DFT code. The vibrations' part is by the harmonic theory of Allen and Feldman, in r²SCAN without spin, by our plane-wave PAW DFT code. That relaxed the atoms of cells 1 and 2 again, and found the force constants by perturbation theory, at 500 eV and Γ with the levels smeared by 0.2 eV. They were interpolated to 4×4×4 wavevectors, and the theory's delta function was given a standard deviation of 0.7 to 0.71 meV. The structure is frozen at every temperature. Anharmonicity and the long free paths of sound waves are left out.", "known_error": "It failed our check on 17 totals from laboratories, with a root-mean-square error of the logarithm of 44%, against 42% for a guess from one resistivity for all. Without one paper's three Fe–Sn films, whose values are indirect, those are 27 and 39%. By a split made afterwards, the seven non-magnetic ones, all bulk glasses of Zr or Pd, give 9 and 15%, but are too few to judge by. The electrons' part has the resistivity's error. In five non-magnetic glasses the vibrations' part was 0.4 to 0.8 of what the measured total leaves after the Wiedemann–Franz law. Only room temperature was compared.", "total_at_300_k_w_per_m_k": 6.86, "electrons_part_at_300_k_w_per_m_k": 6.23, "their_lorenz_number_v2_per_k2": 2.38e-08, "vibrations_part_at_300_k_w_per_m_k": 0.63, "total_by_temperature_w_per_m_k": {"100 K": 2.57, "150 K": 3.72, "200 K": 4.8, "250 K": 5.84, "300 K": 6.86, "400 K": 8.91, "500 K": 11.0, "600 K": 13.1}}, "thermopower": {"method": "The same Kubo–Greenwood sums, in r²SCAN without spin, by our plane-wave PAW DFT code.", "known_error": "It isn't converged in the mesh or the broadening, and halving or doubling that flipped its sign in about a third of 270 alloys. In three papers' nine glasses, eight of them based on Ca or Ga, its sign was right, and its root-mean-square error was 4 µV/K, against 6 for guessing zero. It didn't follow their changes with composition.", "at_300_k_microvolt_per_k": -0.1, "its_standard_error_over_the_cells": 2.0, "at_other_broadenings_microvolt_per_k": {"0.05 eV": 0.6, "0.2 eV": -0.9}}, "density_of_states": {"method": "Our sums over the same levels, in r²SCAN without spin, by our plane-wave PAW DFT code, each broadened by exp(−x²/s²) with s = 0.15 eV, and counting both spins.", "known_error": "It wasn't checked against measurements. A measured Sommerfeld coefficient is larger than the bare one, by the electrons' coupling to vibrations and spins.", "at_the_fermi_level_per_ev_and_atom": 0.38, "bare_sommerfeld_coefficient_mj_per_k2_and_mole_of_atoms": 0.9, "by_depth_below_the_fermi_level_per_ev_and_atom": {"0.5 eV": 0.4, "1 eV": 0.44, "1.5 eV": 0.55, "2 eV": 0.76, "2.5 eV": 0.93, "3 eV": 0.82, "3.5 eV": 0.55, "4 eV": 0.4, "4.5 eV": 0.33, "5 eV": 0.31, "5.5 eV": 0.26, "6 eV": 0.25, "6.5 eV": 0.23, "7 eV": 0.22, "7.5 eV": 0.21, "8 eV": 0.17}}, "thermodynamics": {"method": "Our harmonic sums over the modes of cells 1 and 2, in r²SCAN without spin, by our plane-wave PAW DFT code, at constant volume and with no part for electrons or spins.", "known_error": "They weren't checked against measurements. They leave out anharmonicity, expansion, the glass transition and the configurational entropy.", "heat_capacity_j_per_g_k": {"100 K": 0.32, "150 K": 0.446, "200 K": 0.515, "250 K": 0.555, "300 K": 0.579, "400 K": 0.605, "500 K": 0.618, "600 K": 0.625}, "vibrational_entropy_at_300_k_j_per_k_and_mole_of_atoms": 28.0, "zero_point_energy_mev_per_atom": 40.5}, "run_times": ["r²SCAN ground state and Kubo–Greenwood sums in our DFT code, 6 runs (97 to 102 atoms): 72 to 108 s each on 16 vCPUs (AMD EPYC).", "r²SCAN relaxation, perturbation theory and Allen–Feldman sums in our DFT code, 2 runs (97 to 100 atoms): 336 to 420 s each on 16 vCPUs (AMD EPYC)."]}